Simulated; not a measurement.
{"material": "amorphous Ta₅₉Nb₂₃Al₁₈", "nominal_atomic_percent": {"Al": 18.0, "Nb": 23.0, "Ta": 59.0}, "how_its_cells_were_made": "The learned potential PET-MAD-S 1.6 cooled 6 melts of about 100 atoms (starting temperature 3000 to 3400 K) at 33 to 110 K/ps, with its pressure corrected to DFT's, to 45% of their starting temperature, and then to 300 K in a few ps. VASP, in r²SCAN at one k-point, without spin, then relaxed each glass's atoms and volume at 0 K. So fast a quench leaves more disorder than a real glass has, and the composition may really crystallise or unmix.", "cell": "Number 3 of 6. One cell's values scatter about the glass's.", "atoms_in_the_cell": {"Al": 18, "Nb": 23, "Ta": 59}, "structure": {"method": "A learned potential's quench, relaxed in r²SCAN by VASP.", "cubic_cell_side_angstrom": 12.146, "positions_angstrom": {"Al": [[7.61, 0.82, 10.76], [2.99, 4.16, 1.12], [4.48, 10.61, 5.16], [11.53, 2.91, 6.91], [12.0, 7.64, 0.42], [8.33, 11.28, 2.71], [0.97, 6.45, 7.49], [8.07, 8.97, 1.39], [1.49, 7.55, 5.36], [5.42, 6.86, 7.65], [2.19, 6.0, 3.57], [2.0, 8.34, 11.05], [7.52, 7.9, 9.05], [4.06, 9.22, 0.8], [10.3, 0.9, 1.96], [7.6, 4.47, 7.94], [2.22, 7.19, 1.37], [0.45, 0.46, 5.84]], "Nb": [[9.13, 3.87, 5.58], [6.02, 9.8, 2.96], [0.36, 4.98, 5.38], [1.42, 8.9, 8.37], [6.11, 2.32, 9.1], [10.55, 10.98, 4.61], [4.28, 8.94, 9.54], [4.93, 0.75, 6.75], [6.33, 8.85, 11.49], [4.7, 5.18, 3.29], [11.4, 3.54, 10.02], [7.57, 0.13, 8.07], [10.26, 5.9, 4.36], [1.68, 11.19, 9.9], [6.08, 4.32, 0.96], [10.72, 9.93, 1.7], [4.31, 6.61, 11.82], [10.61, 5.36, 7.54], [11.64, 9.72, 10.73], [7.86, 3.62, 11.0], [7.12, 2.22, 6.28], [9.27, 2.44, 8.69], [3.96, 4.03, 10.57]], "Ta": [[3.56, 8.51, 6.64], [8.89, 8.73, 4.12], [12.08, 0.11, 12.06], [9.44, 3.8, 2.11], [0.42, 1.19, 8.62], [1.79, 2.26, 11.08], [5.98, 0.51, 3.77], [0.48, 12.02, 3.03], [6.04, 8.06, 5.17], [5.26, 11.65, 9.66], [9.85, 7.0, 1.92], [2.17, 1.24, 1.49], [7.38, 11.2, 5.35], [9.94, 2.01, 11.68], [0.02, 2.89, 1.1], [1.44, 10.08, 1.18], [1.54, 4.07, 8.63], [0.06, 8.24, 3.22], [3.07, 6.43, 9.21], [5.71, 7.29, 1.92], [11.99, 6.73, 9.9], [4.63, 2.16, 2.2], [8.85, 1.4, 4.15], [6.26, 5.13, 5.66], [3.31, 1.53, 9.02], [3.3, 5.55, 5.98], [2.7, 11.41, 7.29], [7.96, 10.35, 9.92], [7.7, 6.1, 3.49], [2.02, 3.34, 3.58], [4.58, 3.96, 7.74], [10.26, 11.99, 9.56], [9.19, 11.28, 0.04], [9.51, 8.18, 11.37], [5.93, 9.85, 7.49], [4.55, 2.99, 4.96], [2.87, 0.71, 4.54], [8.88, 9.85, 7.01], [10.57, 5.23, 12.01], [7.74, 6.33, 0.15], [6.12, 5.66, 10.01], [6.97, 3.33, 3.53], [3.63, 11.24, 2.54], [9.15, 5.81, 9.71], [7.59, 1.6, 1.31], [10.28, 8.31, 8.64], [9.92, 0.63, 6.65], [3.48, 8.46, 3.57], [0.04, 5.32, 2.2], [11.76, 10.67, 7.5], [11.55, 2.48, 4.03], [1.34, 5.23, 11.46], [6.19, 11.4, 0.6], [2.21, 2.51, 6.46], [3.37, 11.68, 11.82], [11.1, 8.24, 5.98], [5.04, 1.76, 11.63], [8.42, 6.94, 6.54], [1.54, 10.16, 5.01]]}}, "density": {"method": "The volume that VASP's r²SCAN gave after the learned potential's quench.", "known_error": "Against 31 measured amorphous metals it was 3% high on average, and its root-mean-square error in a change was 9%.", "g_per_cm3": 12.3}, "resistivity": {"method": "Calculated by the Kubo–Greenwood formula, in r²SCAN without spin, by our plane-wave PAW DFT code, at 500 eV on a shifted 3×3×3 mesh. The formula's delta function is broadened to a half-width of 0.1 eV at 1/e of its height. The conductivity is averaged over the axes. The structure is VASP's relaxed one, with no thermal motion, so the temperature enters only by the Fermi function. Spin–orbit coupling, localisation beyond the cell, and a real sample's impurities, voids and surfaces are left out.", "known_error": "It narrowly missed our bar on 93 measured amorphous metals with under 40% of Mn, Fe and Co. It was about 10% low on average, and the root-mean-square error of the logarithm was 26% (32% among films), against 53% for one constant. By a split made afterwards, the 71 that are based on transition metals give 21% against 28%, with 83% of clearly different pairs in the right order, where our bar is 85%. All ten that measure over 300 µΩ cm came out at 0.4 to 0.7 of that. Only one of the 93 held nitrogen, and none was a boride or phosphide of an early transition metal.", "cautions": ["Some of these results are doubtful; see the notes after them."], "at_300_k_microohm_cm": 149.0, "at_other_broadenings_microohm_cm": {"0.05 eV": 154.0, "0.2 eV": 146.0, "0.4 eV": 143.0}, "notes_on_the_results": {"cautions": ["In this cell, Bragg reflections are stronger than in most of our glasses, and such partial order can lower the resistivity.", "Among the checked alloys that were calculated at 100 to 200 µΩ cm, one constant did as well as this method (22%), so a small difference from another such alloy may not be real."]}}, "density_of_states": {"method": "Our sums over the same levels, in r²SCAN without spin, by our plane-wave PAW DFT code, each broadened by exp(−x²/s²) with s = 0.15 eV, and counting both spins.", "known_error": "It wasn't checked against measurements. A measured Sommerfeld coefficient is larger than the bare one, by the electrons' coupling to vibrations and spins.", "at_the_fermi_level_per_ev_and_atom": 0.75}, "run_times": ["r²SCAN ground state and Kubo–Greenwood sums in our DFT code (100 atoms): 322 s on 16 vCPUs (AMD EPYC)."]}